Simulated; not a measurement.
{"series": "Binding of NO₃⁻, to give Zn(II) with n × nitrate, at a net charge of +2 − n", "what_changes": "the number of ligands, n", "about": "These values are gathered from the members' own records, and the series may have further members that aren't given here. A pair of members is compared in the methods that have both. The methods disagree on it if two put it in opposite orders, each by more than any stated margin, and it's otherwise too close to tell if one is within that margin. Signs are counted likewise. A percentage is null where the mean size is within the margin. Agreement between methods doesn't show that they're right.", "quantities": [{"quantity": "log₁₀ K of binding, with 12 outer waters", "methods_and_checks": ["Single points in def2-TZVPD and SMD water, with any CCSD(T) in a local approximation (DLPNO) and near its basis limit, on B3LYP-D4's structures and vibrations of the lowest forms that a learned potential proposed, at 25 °C. Any CCSD(T) has ωB97M-V's outer waters. All methods share their arrangements, which scatter by about 6 kJ/mol a solute, so small differences between members may be chance. Against 553 binding constants that were measured, or follow from measured constants, ωB97M-V's values with 12 outer waters were 2.5 powers of ten off on average (50% of their mean size), with a mean error of +1.8. The other methods' average misses were: PBE0-D3(BJ) 3.3, r²SCAN-D4 2.9, CCSD(T) 2.5 (on 131). Between like-charged cases that differ only in the ion or the ligand, the 2741 changes were off by 67% of their measured mean size, and 92% of the 1754 of a power of ten or more had the right sign. Within one oxidation state, the 2708 changes were off by 67% of their measured mean size, and 92% of the 1736 of a power of ten or more had the right sign. The check of ωB97M-V, whose marks were 2 powers of ten, 50% and 85%, was missed."], "members": [{"member": "n = 1", "note": "[Zn(H₂O)₆]²⁺ + NO₃⁻ ⇌ [Zn(NO₃)(H₂O)₅]⁺ + H₂O.", "ωB97M-V": 0.4, "PBE0-D3(BJ)": 1.1, "r²SCAN-D4": 0.8, "CCSD(T)": 1.0}, {"member": "n = 2", "note": "[Zn(NO₃)(H₂O)₅]⁺ + NO₃⁻ ⇌ [Zn(NO₃)₂(H₂O)₄] + H₂O.", "ωB97M-V": 1.5, "PBE0-D3(BJ)": 2.0, "r²SCAN-D4": 2.2, "CCSD(T)": 1.9}, {"member": "n = 3", "note": "[Zn(NO₃)₂(H₂O)₄] + NO₃⁻ ⇌ [Zn(NO₃)₃(H₂O)₃]⁻ + H₂O.", "ωB97M-V": -1.3, "PBE0-D3(BJ)": -0.6, "r²SCAN-D4": -0.8}], "agreement": {"margin": 0.5, "all methods": {"on_each_member's_sign": {"agree": 2, "disagree": 0, "too_close_to_tell": 1}, "on_each_pair's_order": {"agree": 3, "disagree": 0}}, "PBE0-D3(BJ) against ωB97M-V": {"on_each_member's_sign": {"agree": 2, "disagree": 0, "too_close_to_tell": 1}, "on_each_pair's_order": {"agree": 3, "disagree": 0}, "mean_difference": 0.633, "mean_absolute_difference_as_percent_of_the_mean_size": 59.4, "mean_absolute_difference_in_changes_between_members_as_percent_of_their_mean_size": 7.1}, "r²SCAN-D4 against ωB97M-V": {"on_each_member's_sign": {"agree": 2, "disagree": 0, "too_close_to_tell": 1}, "on_each_pair's_order": {"agree": 3, "disagree": 0}, "mean_difference": 0.533, "mean_absolute_difference_as_percent_of_the_mean_size": 50.0, "mean_absolute_difference_in_changes_between_members_as_percent_of_their_mean_size": 10.7}, "CCSD(T) against ωB97M-V": {"on_each_member's_sign": {"agree": 1, "disagree": 0, "too_close_to_tell": 1}, "on_each_pair's_order": {"agree": 1, "disagree": 0}, "mean_difference": 0.5, "mean_absolute_difference_as_percent_of_the_mean_size": 52.6, "mean_absolute_difference_in_changes_between_members_as_percent_of_their_mean_size": 18.2}}}, {"quantity": "log₁₀ K of binding, with no outer waters", "methods_and_checks": ["Single points in def2-TZVPD and SMD water, with any CCSD(T) in a local approximation (DLPNO) and near its basis limit, on B3LYP-D4's structures and vibrations of the lowest forms that a learned potential proposed, at 25 °C. Each species' form was chosen by ωB97M-V, allowing for outer waters, and so needn't be its lowest without them, or in another method. Against 553 binding constants that were measured, or follow from measured constants, ωB97M-V's values with no outer waters were 9.3 powers of ten off on average (185% of their mean size), with a mean error of +9.3. The other methods' average misses were: PBE0-D3(BJ) 10.0, r²SCAN-D4 10.1, LC-ωPBE-D3(BJ) 10.4, CCSD(T) 9.1 (on 188). Between like-charged cases that differ only in the ion or the ligand, the 2741 changes were off by 121% of their measured mean size, and 93% of the 1754 of a power of ten or more had the right sign. Within one oxidation state, the 2708 changes were off by 120% of their measured mean size, and 93% of the 1736 of a power of ten or more had the right sign. The check of ωB97M-V, whose marks were 2 powers of ten, 50% and 85%, was missed."], "members": [{"member": "n = 1", "note": "[Zn(H₂O)₆]²⁺ + NO₃⁻ ⇌ [Zn(NO₃)(H₂O)₅]⁺ + H₂O.", "ωB97M-V": 0.3, "PBE0-D3(BJ)": 0.3, "r²SCAN-D4": 0.9, "LC-ωPBE-D3(BJ)": -0.1, "CCSD(T)": 0.9}, {"member": "n = 2", "note": "[Zn(NO₃)(H₂O)₅]⁺ + NO₃⁻ ⇌ [Zn(NO₃)₂(H₂O)₄] + H₂O.", "ωB97M-V": 1.1, "PBE0-D3(BJ)": 1.0, "r²SCAN-D4": 1.6, "LC-ωPBE-D3(BJ)": 0.6, "CCSD(T)": 1.5}, {"member": "n = 3", "note": "[Zn(NO₃)₂(H₂O)₄] + NO₃⁻ ⇌ [Zn(NO₃)₃(H₂O)₃]⁻ + H₂O.", "ωB97M-V": -0.3, "PBE0-D3(BJ)": -0.5, "r²SCAN-D4": 0.2, "LC-ωPBE-D3(BJ)": -0.8}], "agreement": {"margin": 0.5, "all methods": {"on_each_member's_sign": {"agree": 1, "disagree": 0, "too_close_to_tell": 2}, "on_each_pair's_order": {"agree": 3, "disagree": 0}}, "PBE0-D3(BJ) against ωB97M-V": {"on_each_member's_sign": {"agree": 1, "disagree": 0, "too_close_to_tell": 2}, "on_each_pair's_order": {"agree": 3, "disagree": 0}, "mean_difference": -0.1, "mean_absolute_difference_as_percent_of_the_mean_size": 17.6, "mean_absolute_difference_in_changes_between_members_as_percent_of_their_mean_size": 14.3}, "r²SCAN-D4 against ωB97M-V": {"on_each_member's_sign": {"agree": 1, "disagree": 0, "too_close_to_tell": 2}, "on_each_pair's_order": {"agree": 3, "disagree": 0}, "mean_difference": 0.533, "mean_absolute_difference_as_percent_of_the_mean_size": 94.1, "mean_absolute_difference_in_changes_between_members_as_percent_of_their_mean_size": 7.1}, "LC-ωPBE-D3(BJ) against ωB97M-V": {"on_each_member's_sign": {"agree": 1, "disagree": 0, "too_close_to_tell": 2}, "on_each_pair's_order": {"agree": 3, "disagree": 0}, "mean_difference": -0.467, "mean_absolute_difference_as_percent_of_the_mean_size": 82.4, "mean_absolute_difference_in_changes_between_members_as_percent_of_their_mean_size": 7.1}, "CCSD(T) against ωB97M-V": {"on_each_member's_sign": {"agree": 1, "disagree": 0, "too_close_to_tell": 1}, "on_each_pair's_order": {"agree": 1, "disagree": 0}, "mean_difference": 0.5, "mean_absolute_difference_as_percent_of_the_mean_size": 71.4, "mean_absolute_difference_in_changes_between_members_as_percent_of_their_mean_size": 25.0}}}, {"quantity": "the product's shortest bond from the centre to that ligand, in Å", "methods_and_checks": ["B3LYP-D4 in C-PCM water, with no outer waters. Each species' form was chosen by ωB97M-V, allowing for outer waters, and so needn't be its lowest without them, or in another method."], "members": [{"member": "n = 1", "note": "In [Zn(NO₃)(H₂O)₅]⁺.", "B3LYP-D4": 2.159}, {"member": "n = 2", "note": "In [Zn(NO₃)₂(H₂O)₄].", "B3LYP-D4": 2.157}, {"member": "n = 3", "note": "In [Zn(NO₃)₃(H₂O)₃]⁻.", "B3LYP-D4": 2.155}]}]}